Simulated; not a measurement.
{"formula": "VAu6Zn", "space_group": "P4/mmm", "property": "magnetic ground state among collinear orders", "method": {"name": "r²SCAN", "program": "dft", "known_error": "On metals of V to Ni other than oxides and halides in our tests, it told rightly whether a magnet has a net moment or is an antiferromagnet in 82 of 96, made strong magnets' net moments 14% too large on average, and gave moments to 13 of 22 that have no magnetic order. Its competing phases and elements may have used any of our builds. Put on one zero, their energies agreed within 0.13 meV per atom in nine of ten, but about one magnetic run in fifty ended in another state."}, "notes": ["The moments are spins alone, and a site's is that within a sphere whose radius is about 0.4 of its atom's shortest bond.", "The values with spin–orbit coupling rest on a further run, with no atom moved and the spins started along c. All the others leave it out.", "Plain r²SCAN's moments in the antiferromagnetic metals that we tested were about right where the measured ones are large, but 1 to 2 μB too high where those are about 2 μB or less. Plain r²SCAN also gives moments, small or large, to many metals that have no magnetic order."], "caution": "Some of these results are doubtful; see the notes after them.", "structure": {"cell": {"a": 4.096, "c": 8.061}, "sites": [["V", "1a", 0, 0, 0], ["Au", "1c", 0.5, 0.5, 0], ["Au", "1d", 0.5, 0.5, 0.5], ["Au", "4i", 0, 0.5, 0.251], ["Zn", "1b", 0, 0, 0.5]], "relaxed_in": "r²SCAN", "starting_structure": "a calculated one from the Alexandria database"}, "values": {"magnetic_order": "antiferromagnetic", "kind_of_order_is_decided_in_this_method": true, "net_moment_μB_per_formula_unit": 0.0, "site_moments_μB": {"V": [2.69, -2.69]}, "with_spin_orbit": {"sizes_of_spin_moments_μB": {"V": 2.66}}, "without_it_on_the_same_k_points": {"sizes_of_spin_moments_μB": {"V": 2.69}}, "list_of_orders": [{"order": "the ground state's order (spins opposed in all of the V–V pairs at 4.07 Å and all at 8.17 Å)", "energy_meV_per_magnetic_atom": -73}, {"order": "spins opposed in all of the V–V pairs at 4.07 Å and none at 8.17 Å", "energy_meV_per_magnetic_atom": -54}, {"order": "parallel spins", "energy_meV_per_magnetic_atom": 0}, {"order": "spins opposed in half of the V–V pairs at 4.07 Å and all at 8.17 Å", "energy_meV_per_magnetic_atom": 13.2}]}, "ground_state": {"method": "r²SCAN", "program": "dft", "energy_above_hull_meV_per_atom": 75}, "notes_on_the_results": {"notes": ["By their coarse meshes of k-points, the list's energies can be several meV off.", "Spins are opposed in all of the V–V pairs at 4.10 Å and in none at 5.79 Å. The spins form alternating (111) layers, 2.7 Å apart.", "This is the lowest state found from seven collinear starts. The list's distances and energies, per V, are from rougher runs with fewer k-points, on the structure to which parallel spins first relaxed. With the two compared states relaxed and with the full k-points, this state lies 84 meV per V below parallel spins. The list leaves out further states, from +17.2 up."]}}